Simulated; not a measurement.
{"formula": "CaMgPd2In4", "space_group": "Amm2", "property": "orbital make-up of the electronic states", "method": {"name": "r²SCAN, with Löwdin's projections of the states", "program": "our DFT code", "known_error": "In our tests on 61 crystals, our DFT code and VASP agreed within 0.05 eV on a centre and 1 point on a share nine times in ten, but another choice of orbitals often changes a share by 10 to 60% of itself, and typically moves a centre by 0.1 eV, or by 0.3 for an early metal's d and 0.7 for a metal's p."}, "notes": ["Our DFT code projects the states on free atoms' orbitals, made orthogonal by Löwdin's method, and our own script averages over energy, so counts and shares are approximate.", "A shell's centre is the mean energy of the middle 80% of its filled states, over all its element's atoms, and its marks are the means around their 10% and 90% points. Its count includes its share of the bonds, so a formally empty shell has one too.", "Energies are from the Fermi level, and states are counted down to −12 eV, or −17 for In 5s and In 5p. A shell may have gaps between its marks, so its centre is a mean and needn't be a level. Weight in a distant band can pull a mark far out, and the centre too.", "Densities of states are of both spins, and are converged to about 5%, except beside narrow peaks and in dips. Those at the Fermi level are averaged over about 0.1 eV, so beside a steep edge they take in its tail.", "The rest of the states lies in shells that aren't named, such as most elements' outer s, or in no orbital, as between the atoms. Most metals' empty p shells aren't projected on, so their neighbours' counts and shares take in part of that weight.", "The empty d shell of Ca is projected on for the shares, and not for the counts.", "The d shell of Ca is wide enough to take in part of the neighbours' states, so its weight at the Fermi level can be too high.", "These states are calculated without spin–orbit coupling, which would split In 5p."], "structure": {"cell": {"a": 7.899, "b": 4.381, "c": 10.043}, "sites": [["Ca", "2a", 0, 0, 0], ["Mg", "2b", 0.5, 0, 0.1331], ["Pd", "2a", 0, 0, 0.2852], ["Pd", "2b", 0.5, 0, 0.8522], ["In", "4c", 0.2035, 0, 0.7082], ["In", "4c", 0.3071, 0, 0.4218]], "relaxed_in": "r²SCAN", "starting_structure": "a calculated one from the Open Quantum Materials Database"}, "values": {"filled_shells": {"Pd 4d": {"electrons_per_atom": 9.4, "centre_eV": -3.35, "lower_mark_eV": -4.4, "upper_mark_eV": -2.2}, "In 5s": {"electrons_per_atom": 1.2, "centre_eV": -5.81, "lower_mark_eV": -8.3, "upper_mark_eV": -1.6}, "In 5p": {"electrons_per_atom": 2.4, "centre_eV": -2.91, "lower_mark_eV": -6.7, "upper_mark_eV": -0.5}}, "states_at_the_fermi_level_per_eV_per_atom": 0.31, "mean_states_per_eV_per_atom_in_ranges_from_the_fermi_level": {"−1.5 to 0 eV": 0.41, "−0.3 to 0 eV": 0.34, "0 to 0.3 eV": 0.31, "0 to 1.5 eV": 0.31}, "shares_at_the_fermi_level_percent": {"In 5p": 60, "Pd 4d": 11, "Ca 3d": 10, "In 5s": 8, "the rest": 12}, "states_at_the_fermi_level_per_eV_per_atom_of_its_element": {"Ca 3d": 0.24, "Pd 4d": 0.13, "In 5s": 0.051, "In 5p": 0.37}}, "ground_state": {"method": "r²SCAN", "program": "our DFT code", "energy_above_hull_meV_per_atom": 36, "magnetic_order": "none"}, "notes_on_the_results": {"notes": ["Within 1.5 eV of the Fermi level the density of states, per eV and atom and averaged over about 0.1 eV, is highest (0.47) at −1.25 eV. Within 1.5 eV of the Fermi level it is lowest (0.27) at +1.15 eV."]}, "run_times": {"this_property": ["Our DFT code, r²SCAN single point with density of states, 2 runs (8 atoms, 405 k-points, 2,304-point k-mesh for the density of states): 34 to 44 s each on 16 vCPUs (AMD EPYC).", "Of these, the runs added for the analysis of the shells (methods run: r²SCAN) used 9.1 vCPU-minutes.", "Of these, the runs added for the analysis of the Fermi level (methods run: r²SCAN) used 12 vCPU-minutes.", "A calculation may also rest on runs that weren't added for it."]}}